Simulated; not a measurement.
{"material": "amorphous Al₃₂Hf₂₄Sc₂₂Si₂₂ oxide", "family": "amorphous high-κ oxides", "design": {"base": "Al", "second": "Hf", "second_percent": 24, "third": "Si", "third_percent": 22, "fourth": "Sc", "fourth_percent": 22, "nitrogen": 0}, "nominal_atomic_percent": {"Al": 11.72, "Hf": 8.79, "O": 63.37, "Sc": 8.06, "Si": 8.06}, "method": "One cell of this glass, which learned potentials quenched from the melt and DFT then relaxed. One cell's values scatter about the glass's. Springs kept the hot anions from pairing. So fast a quench leaves more disorder than a real glass has, and the composition may really crystallise or unmix. VASP then calculated the cells in r²SCAN+rVV10 at one k-point, without spin. A cell counts as relaxed if no force is over 0.15 eV/Å. A learned potential proposes how the ions follow a strain or a field, and directions in which it slides are pinned. That can leave one cell's modulus a fifth too high. The moduli are Voigt's averages, an upper bound. Neighbours are counted within 1.32 times the cation's usual distance to its three nearest anions, and their means are over the cations. The mean bond length averages each kind of bond's median. The formation energy is from the elements' crystals and molecules, whose runs had their own cutoff and k-meshes, with no correction. The electrons' responses are plain r²SCAN's. The spectrum is of independent electrons on a finer mesh, with the empty bands raised by HSE06's shift. Tauc's line is fitted where α is 30,000 to 200,000 per cm, and no gap is given where it ends well below the cells' lowest transitions. The index is at 633 nm, from ε∞ in a finite field, with that spectrum's dispersion.", "check_against_measurements": {"summary": "Against measurements on dense films and bulk glasses of oxides and oxynitrides, this method's mean error, and its root-mean-square error in a change, were: density 1% low and 5% (45 cases); Young's modulus 18% low and 21% (29 cases); index 1% high and 3% (34 cases); dielectric constant κ 3% low and 37% (76 cases); Tauc gap 13% low and 23% (31 cases, and 1 with no value). Over amorphous materials of all sorts, they were 1% high and 2% for 50 bond lengths, and 1% high and 13% for 53 coordination numbers. No formation energy or thermal conductivity was compared.", "properties": {"density": {"bar": "met", "least_change_taken_as_resolved": "12%"}, "Young's modulus": {"bar": "missed, with an error in a change of 21% (23% among films), against a bar of 11% and 64% for predicting no change", "least_change_taken_as_resolved": "26%"}, "refractive index": {"bar": "missed, with an error in a change of 4.1% among films, against a bar of 3.5% and 19% for predicting no change", "least_change_taken_as_resolved": "7%"}, "dielectric constant κ": {"bar": "missed, with an error in a change of 37% (45% among films), against a bar of 15% and 90% for predicting no change", "least_change_taken_as_resolved": "57%"}, "Tauc gap": {"bar": "missed, with an error in a change of 23%, against a bar of 9% and 39% for predicting no change", "least_change_taken_as_resolved": "26%"}, "mean bond length": {"bar": "missed, with an error in a change of 2.7% among films, against a bar of 2% and 22% for predicting no change", "least_change_taken_as_resolved": "4%"}, "mean coordination number": {"bar": "missed, with an error in a change of 13% (15% among films), against a bar of 10% and 69% for predicting no change", "least_change_taken_as_resolved": "17%"}}}, "atoms_in_the_cell": {"Al": 12, "Hf": 9, "O": 64, "Sc": 8, "Si": 8}, "density_g_per_cm3": 4.723, "youngs_modulus_gpa": 107.05, "mean_coordination": 4.919, "mean_bond_length_angstrom": 1.931, "formation_energy_ev_per_atom": -3.389, "bulk_modulus_gpa": 87.274, "shear_modulus_gpa": 41.314, "failures": [], "structure_from_the_learned_potential": {"cubic_cell_side_angstrom": 10.771, "positions_angstrom": {"Al": [[4.398, 6.346, 1.487], [10.337, 9.238, 2.486], [5.195, 0.065, 8.766], [7.567, 0.178, 10.152], [3.666, 6.494, 9.289], [1.253, 10.076, 0.048], [2.037, 3.021, 8.28], [2.107, 1.78, 0.635], [10.289, 6.561, 4.457], [7.658, 10.319, 2.087], [0.725, 8.894, 7.752], [9.762, 3.527, 4.005]], "Hf": [[6.412, 8.01, 10.749], [8.016, 9.041, 7.756], [7.123, 2.268, 4.037], [4.651, 4.332, 6.751], [4.377, 8.729, 3.825], [7.437, 2.809, 8.733], [4.685, 0.343, 0.877], [7.7, 7.083, 2.987], [0.648, 7.185, 10.392]], "O": [[8.937, 2.074, 7.529], [5.388, 2.347, 5.013], [0.359, 2.744, 4.714], [2.685, 9.623, 4.037], [4.251, 4.909, 8.718], [7.851, 9.992, 6.002], [2.196, 4.096, 3.3], [10.08, 3.74, 0.919], [4.51, 7.153, 10.705], [5.044, 9.72, 2.225], [7.564, 8.643, 1.607], [0.037, 5.419, 5.867], [6.571, 3.569, 10.447], [6.175, 2.824, 2.497], [9.961, 9.82, 7.921], [1.073, 1.984, 2.171], [2.659, 5.646, 6.425], [0.987, 4.473, 7.997], [7.137, 6.491, 9.702], [5.922, 3.034, 7.618], [1.118, 7.438, 4.597], [5.299, 9.726, 10.18], [4.254, 8.037, 5.726], [6.426, 5.305, 6.315], [8.886, 2.456, 2.979], [0.417, 6.214, 1.339], [7.928, 9.259, 9.824], [3.667, 6.991, 2.944], [4.732, 1.419, 9.808], [2.43, 2.854, 9.989], [8.772, 1.477, 10.127], [9.364, 10.603, 1.859], [0.74, 7.139, 7.793], [3.766, 2.155, 1.406], [6.145, 6.65, 1.672], [4.288, 4.692, 4.701], [8.528, 6.462, 4.958], [0.7, 2.024, 7.752], [4.126, 10.371, 7.419], [9.605, 7.745, 3.16], [8.445, 3.757, 5.248], [4.571, 4.612, 1.36], [2.193, 6.134, 10.088], [8.588, 4.543, 8.306], [6.891, 0.587, 8.572], [2.884, 1.82, 4.189], [6.61, 8.454, 4.149], [0.564, 8.857, 1.083], [7.322, 0.233, 3.705], [10.212, 5.06, 3.321], [5.243, 10.398, 5.041], [3.304, 2.715, 7.045], [9.748, 6.364, 9.817], [0.515, 0.916, 10.592], [8.566, 7.182, 7.636], [1.466, 9.486, 6.326], [6.019, 8.734, 7.698], [8.48, 5.696, 1.553], [3.603, 7.825, 8.208], [6.835, 0.544, 0.928], [6.932, 5.118, 3.652], [0.157, 9.856, 3.989], [1.244, 9.068, 9.422], [2.713, 0.026, 0.595]], "Sc": [[4.244, 3.283, 3.219], [9.874, 1.79, 1.179], [10.177, 0.918, 8.66], [10.154, 3.515, 7.012], [2.709, 5.788, 4.375], [6.718, 4.532, 1.42], [3.939, 1.134, 5.792], [4.443, 3.38, 10.312]], "Si": [[1.333, 9.117, 4.769], [1.579, 2.606, 3.622], [8.487, 6.109, 8.857], [4.463, 8.684, 7.188], [7.509, 5.209, 5.181], [6.773, 9.918, 4.863], [1.164, 5.789, 7.035], [10.032, 5.173, 1.616]]}}, "structure_relaxed_by_dft": {"cubic_cell_side_angstrom": 10.755, "positions_angstrom": {"Al": [[4.385, 6.335, 1.481], [10.318, 9.234, 2.48], [5.191, 0.057, 8.759], [7.574, 0.166, 10.142], [3.653, 6.492, 9.272], [1.262, 10.061, 0.052], [2.026, 3.019, 8.271], [2.107, 1.776, 0.633], [10.278, 6.559, 4.442], [7.629, 10.308, 2.09], [0.73, 8.879, 7.74], [9.742, 3.533, 3.993]], "Hf": [[6.405, 7.995, 10.739], [8.001, 9.016, 7.751], [7.118, 2.27, 4.049], [4.641, 4.322, 6.736], [4.378, 8.707, 3.805], [7.428, 2.787, 8.723], [4.696, 0.365, 0.881], [7.693, 7.07, 2.983], [0.644, 7.182, 10.368]], "O": [[8.929, 2.057, 7.51], [5.381, 2.371, 5.028], [0.346, 2.732, 4.702], [2.694, 9.617, 4.025], [4.242, 4.907, 8.706], [7.832, 9.987, 6.009], [2.189, 4.087, 3.294], [10.072, 3.739, 0.894], [4.505, 7.143, 10.684], [5.076, 9.73, 2.236], [7.553, 8.631, 1.611], [0.042, 5.412, 5.844], [6.567, 3.548, 10.435], [6.16, 2.81, 2.5], [9.941, 9.786, 7.91], [1.072, 1.972, 2.166], [2.656, 5.628, 6.421], [0.974, 4.461, 7.983], [7.112, 6.456, 9.695], [5.898, 3.017, 7.619], [1.115, 7.442, 4.593], [5.302, 9.712, 10.178], [4.26, 8.023, 5.705], [6.413, 5.299, 6.324], [8.854, 2.475, 2.96], [0.425, 6.22, 1.335], [7.924, 9.227, 9.816], [3.653, 6.981, 2.933], [4.738, 1.417, 9.793], [2.428, 2.848, 9.973], [8.768, 1.474, 10.105], [9.34, 10.593, 1.856], [0.727, 7.126, 7.787], [3.758, 2.16, 1.404], [6.129, 6.643, 1.677], [4.28, 4.697, 4.69], [8.517, 6.455, 4.947], [0.703, 2.014, 7.733], [4.122, 10.352, 7.41], [9.594, 7.746, 3.158], [8.433, 3.752, 5.246], [4.574, 4.604, 1.353], [2.187, 6.118, 10.074], [8.569, 4.52, 8.297], [6.894, 0.564, 8.56], [2.884, 1.816, 4.192], [6.603, 8.444, 4.148], [0.558, 8.847, 1.078], [7.31, 0.241, 3.705], [10.199, 5.06, 3.307], [5.23, 10.395, 5.033], [3.29, 2.717, 7.036], [9.724, 6.352, 9.811], [0.526, 0.918, 10.575], [8.538, 7.152, 7.615], [1.471, 9.482, 6.318], [6.0, 8.704, 7.709], [8.467, 5.691, 1.552], [3.568, 7.812, 8.183], [6.837, 0.559, 0.921], [6.911, 5.104, 3.656], [0.162, 9.869, 3.974], [1.254, 9.062, 9.404], [2.724, 0.021, 0.595]], "Sc": [[4.247, 3.281, 3.217], [9.858, 1.791, 1.178], [10.173, 0.905, 8.644], [10.141, 3.488, 6.983], [2.695, 5.781, 4.367], [6.716, 4.519, 1.413], [3.939, 1.135, 5.791], [4.439, 3.388, 10.288]], "Si": [[1.336, 9.121, 4.756], [1.575, 2.593, 3.617], [8.464, 6.085, 8.847], [4.449, 8.667, 7.175], [7.495, 5.203, 5.185], [6.76, 9.911, 4.861], [1.157, 5.778, 7.025], [10.025, 5.173, 1.6]]}}, "run_times": ["melt and quench on the learned potential PET-MAD-S 1.6 (with VASP's single points, to correct its pressure), 6 runs (98 to 101 atoms): 6,286 to 6,634 s each on 4 vCPUs (AMD EPYC).", "r²SCAN+rVV10 relaxation in VASP, 6 runs (98 to 101 atoms): 218 to 875 s each on 16 vCPUs (AMD EPYC, Intel Xeon).", "r²SCAN response to a field in VASP, 4 runs (101 atoms): 653 to 1,976 s each on 16 vCPUs (AMD EPYC, Intel Xeon).", "r²SCAN+rVV10 force constants in VASP, 4 runs (101 atoms): 565 to 839 s each on 16 vCPUs (AMD EPYC, Intel Xeon).", "r²SCAN+rVV10 elastic constants in VASP, 6 runs (98 to 101 atoms): 754 to 1,399 s each on 16 vCPUs (AMD EPYC, Intel Xeon).", "HSE06 levels in VASP, 4 runs (101 atoms): 194 to 240 s each on 16 vCPUs (AMD EPYC, Intel Xeon).", "r²SCAN optical spectrum in VASP, 4 runs (101 atoms): 527 to 787 s each on 16 vCPUs (AMD EPYC, Intel Xeon)."]}